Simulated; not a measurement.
{"formula": "Mg5Ag4", "space_group": "I4/mmm", "property": "orbital make-up of the electronic states", "method": {"name": "r²SCAN, with Löwdin's projections of the states", "program": "our DFT code", "known_error": "In our tests on 61 crystals, our DFT code and VASP agreed within 0.05 eV on a centre and 1 point on a share nine times in ten, but another choice of orbitals often changes a share by 10 to 60% of itself, and typically moves a centre by 0.1 eV, or by 0.3 for an early metal's d and 0.7 for a metal's p."}, "notes": ["Our DFT code projects the states on free atoms' orbitals, made orthogonal by Löwdin's method, and our own script averages over energy, so counts and shares are approximate.", "A shell's centre is the mean energy of the middle 80% of its filled states, over all its element's atoms, and its marks are the means around their 10% and 90% points. Its count includes its share of the bonds, so a formally empty shell has one too.", "Energies are from the Fermi level, and states are counted down to −12 eV. A shell may have gaps between its marks, so its centre is a mean and needn't be a level. Weight in a distant band can pull a mark far out, and the centre too.", "Densities of states are of both spins, and are converged to about 5%, except beside narrow peaks and in dips. Those at the Fermi level are averaged over about 0.1 eV, so beside a steep edge they take in its tail."], "caution": "Some of these results are doubtful; see the notes after them.", "structure": {"cell": {"a": 9.783, "c": 3.505}, "sites": [["Mg", "2a", 0, 0, 0], ["Mg", "8i", 0.3197, 0, 0], ["Ag", "8h", 0.3329, 0.3329, 0]], "relaxed_in": "r²SCAN", "starting_structure": "a calculated one from the Alexandria database"}, "values": {"filled_shells": {"Ag 4d": {"electrons_per_atom": 9.9, "centre_eV": -5.31, "lower_mark_eV": -6.0, "upper_mark_eV": -4.4}}, "states_at_the_fermi_level_per_eV_per_atom": 0.27, "mean_states_per_eV_per_atom_in_ranges_from_the_fermi_level": {"−1.5 to 0 eV": 0.32, "−0.3 to 0 eV": 0.28, "0 to 0.3 eV": 0.26, "0 to 1.5 eV": 0.25}, "shares_at_the_fermi_level_percent": {"Ag 4d": 4, "the rest": 96}, "states_at_the_fermi_level_per_eV_per_atom_of_its_element": {"Ag 4d": 0.022}}, "ground_state": {"method": "r²SCAN", "program": "our DFT code", "energy_above_hull_meV_per_atom": 46, "magnetic_order": "none"}, "notes_on_the_results": {"notes": ["Within 1.5 eV of the Fermi level the density of states, per eV and atom and averaged over about 0.1 eV, is highest (0.34) at −1.20 eV. Within 1.5 eV of the Fermi level it is lowest (0.23) at +1.00 eV.", "The rest of the states lies in shells that aren't named, such as most elements' outer s, or in no orbital, as between the atoms. At the Fermi level it is so large that the named shells are a poor description. Most metals' empty p shells aren't projected on, so their neighbours' counts and shares take in part of that weight.", "The remaining notes are on the crystal's structure and ground state.", "Another structure of this formula, one from Alexandria in space group P6_3/mcm, lies 9 meV per atom below the crystal."]}, "run_times": {"this_property": ["Our DFT code, r²SCAN single point with density of states (9 atoms, 11×11×11 k-mesh, 20×20×20 k-mesh for the density of states): 61 s on 16 vCPUs (Intel Xeon)."]}}